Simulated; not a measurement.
{"formula": "V4CoIr4", "space_group": "I4/mmm", "property": "electric field gradients and quadrupole couplings", "method": {"name": "r²SCAN", "program": "dft", "known_error": "These runs use's own PAW data, which differ from the ground state's."}, "notes": ["The gradients are for atoms at rest. Vzz is the tensor's principal value of largest size. A coupling is the size of eQVzz/h, for the isotope's tabulated quadrupole moment Q (Stone, IAEA, INDC(NDS)-0833, 2021).", "Spin–orbit coupling is left out, which can move the gradients at and beside Ir. In our tests it moved some heavy elements' by next to nothing, and Bi's in Bi₂Se₃ by over half.", "The remaining notes are on the crystal's structure and ground state.", "r²SCAN puts the magnetic metals Cr, Fe and Co too low in energy beside many of their compounds, so one that has been made can seem unstable, most of all where that element is among its competing phases."], "caution": "Some of these results are doubtful; see the notes after them.", "structure": {"cell": {"a": 8.1, "c": 3.663}, "sites": [["V", "8i", 0.3196, 0, 0], ["Co", "2a", 0, 0, 0], ["Ir", "8h", 0.3363, 0.3363, 0]], "relaxed_in": "r²SCAN", "starting_structure": "a calculated one from the Alexandria database"}, "values": {"sites": {"V": {"Vzz_1e21_V_per_m2": -1.01, "asymmetry": 0.52, "isotope": "51V", "quadrupole_coupling_size_MHz": 1.27, "highest_NQR_line_MHz": 0.264}, "Co": {"Vzz_1e21_V_per_m2": 2.06, "asymmetry": 0.0, "isotope": "59Co", "quadrupole_coupling_size_MHz": 20.9, "highest_NQR_line_MHz": 4.47}, "Ir": {"Vzz_1e21_V_per_m2": 4.1, "asymmetry": 0.24, "Vzz_axis": "along c", "isotope": "191Ir", "quadrupole_coupling_size_MHz": 80.8, "highest_NQR_line_MHz": 40.8}}}, "ground_state": {"method": "r²SCAN", "program": "dft", "energy_above_hull_meV_per_atom": 122, "magnetic_order": "none"}, "notes_on_the_results": {"notes": ["By Löwdin's projections in the DFT code, Ir's d orbitals hold 7.91 electrons, and dxy + dx²−y² − (dxz + dyz)/2 − dz² is −0.03, with z along the axis of Vzz. These counts move charge from anions to cations, so they compare only between sites with like neighbours, and to about 0.03 electron. A positive imbalance makes Vzz more positive, but uneven p orbitals, which aren't counted, often outweigh it.", "The gradient at Ir is less sure than the known error says.", "At V and Co, a coarser mesh of k-points may change the gradient by up to a quarter, or by 0.04 × 10²¹ V/m² where it is small."]}, "run_times": {"this_property": ["r²SCAN single point with electric field gradients (9 atoms, 3,993 k-points): 2.7 min on 4 vCPUs (Intel Xeon).", "r²SCAN single point with electric field gradients on a coarser k-mesh as a check (9 atoms, 1,536 k-points): 34 s on 4 vCPUs (Intel Xeon).", "r²SCAN single point (9 atoms, 1,029 k-points): 60 s on 4 vCPUs (Intel Xeon).", "Together these used 17 vCPU-minutes."]}}